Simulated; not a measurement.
{"formula": "Ta2AlC", "space_group": "P6_3/mmc", "property": "thermal expansion", "method": {"name": "the quasi-harmonic approximation to first order (Grüneisen's relation), by finite displacements in r²SCAN", "program": "The DFT code for the forces and stresses, with our own scripts for the phonons and their sums", "known_error": "In our test of r²SCAN on 24 metals, mostly elements, the mean coefficient near 300 K was typically 10% from the measured one, and nine in ten were within 27%, while along an axis r²SCAN and PBEsol differed by up to 7 × 10⁻⁶/K in seven metals, and by 17 in a layered one."}, "notes": ["The phonons are frozen waves at 4 special wavevectors, in supercells of up to 32 atoms, with the crystal pulled and pushed by up to 0.8%.", "The modes and the stiffness are kept as at 0 K, so above 300 K a real crystal's coefficient usually rises further than these do.", "The full quasi-harmonic approximation, which lets the crystal soften as it swells and here, as a simplification, takes each frequency as a straight line in the strain, is no surer than the first order.", "In our test, a finer set of wavevectors typically moved the Grüneisen parameter of a group of modes by under 0.1, but by up to 0.4, and its mean frequency by up to 6%.", "The listed modes are at the volume of 0 K, and their Grüneisen parameters are for pressure from all sides. A single mode's is less sure than a group's, above all at a low frequency.", "In a metal the axes are much less sure than their mean.", "Left out are defects, melting and other changes of phase, and any anharmonicity beyond the modes' shift with strain.", "A mean coefficient is over the directions, and at one temperature unless a range is named. The bulk moduli are Reuss's bound. Those at 0 and 300 K are the static lattice's at those temperatures' volumes, so they have only the softening that comes from swelling. The modes are grouped by frequency, and their Grüneisen parameters are weighted by heat capacity. Those, the thermal pressures and any compliances are at the volume of 0 K with zero-point motion, and the mean coefficient is the thermal pressure over three times the modulus there.", "Wavevectors q are in the reciprocal axes of the conventional cell.", "The values leave out spin–orbit coupling."], "values": {"mean_linear_expansion_at_300_K_1e-6_per_K": 6.0, "expansion_by_axis_at_300_K_1e-6_per_K": {"a": 6.1, "b": 6.1, "c": 6.0}, "thermal_pressure_by_axis_at_300_K_MPa_per_K": {"a": 3.7, "b": 3.7, "c": 3.6}, "compliances_at_0_K_per_TPa": {"S11 + S12": 2.6, "S13": -0.99, "S33": 3.66}, "mean_linear_expansion_by_temperature_1e-6_per_K": {"100 K": 3.1, "200 K": 5.1, "300 K": 6.0, "400 K": 6.5, "500 K": 6.8, "700 K": 7.1, "1000 K": 7.4, "1300 K": 7.6}, "mean_linear_expansion_from_300_to_1000_K_1e-6_per_K": 7.0, "fully_quasi_harmonic_expansion_at_300_K_1e-6_per_K": 6.2, "electrons_part_of_expansion_1e-6_per_K": 0.1, "mean_gruneisen_parameter_at_300_K": 1.55, "mean_frequency_by_third_of_the_modes_cm-1": {"lowest": 128, "middle": 208, "highest": 577}, "gruneisen_parameter_by_third_of_the_modes": {"lowest": 1.3, "middle": 1.8, "highest": 1.5}, "part_of_mean_expansion_by_third_of_the_modes_1e-6_per_K": {"lowest": 2.1, "middle": 2.5, "highest": 1.3}, "thermal_pressure_at_300_K_MPa_per_K": 3.7, "zero_point_swelling_percent_of_volume": 0.44, "volume_at_300_K_Å3_per_atom": 14.37, "density_at_300_K_g_per_cm3": 11.58, "static_bulk_modulus_GPa": 207, "bulk_modulus_at_0_K_GPa": 203, "bulk_modulus_at_300_K_GPa": 201, "heat_capacity_at_constant_pressure_at_300_K_J_per_K_mol_atoms": 20.7, "specific_heat_at_300_K_J_per_g_K": 0.206, "electrons_part_of_heat_capacity_J_per_K_mol_atoms": 0.2, "calculated_wavevectors": [{"at": "A", "percent_of_zone": 6.2, "modes_as_cm-1_and_gruneisen_parameter": [[42, 1.5], [42, 1.5], [42, 1.5], [42, 1.5], [62, 1.8], [62, 1.8], [124, 1.1], [124, 1.1], [124, 1.1], [124, 1.1], [189, 1.06], [189, 1.06], [190, 2.05], [190, 2.05], [190, 2.05], [190, 2.05], [351, 2.29], [351, 2.29], [630, 1.26], [630, 1.26], [661, 1.0], [661, 1.0], [661, 1.0], [661, 1.0]]}, {"at": "q = (1/4, 0, 1/2)", "percent_of_zone": 37.5, "modes_as_cm-1_and_gruneisen_parameter": [[97, 1.2], [97, 1.2], [98, 1.2], [98, 1.2], [132, 1.3], [132, 1.3], [134, 1.3], [134, 1.3], [151, 1.7], [151, 1.7], [187, 1.17], [187, 1.17], [192, 2.18], [192, 2.18], [250, 1.92], [250, 1.92], [350, 2.22], [350, 2.22], [623, 1.21], [623, 1.21], [650, 1.09], [650, 1.09], [662, 1.04], [662, 1.04]]}, {"at": "L", "percent_of_zone": 18.8, "modes_as_cm-1_and_gruneisen_parameter": [[138, 1.3], [138, 1.3], [138, 0.8], [138, 0.8], [147, 1.5], [147, 1.5], [157, 1.6], [157, 1.6], [184, 1.56], [184, 1.56], [194, 2.39], [194, 2.39], [214, 1.59], [214, 1.59], [283, 2.08], [283, 2.08], [351, 2.16], [351, 2.16], [616, 1.25], [616, 1.25], [674, 1.17], [674, 1.17], [683, 1.07], [683, 1.07]]}, {"at": "q = (1/4, 1/4, 1/2)", "percent_of_zone": 37.5, "modes_as_cm-1_and_gruneisen_parameter": [[126, 0.8], [126, 0.8], [148, 1.7], [148, 1.7], [151, 1.6], [151, 1.6], [167, 1.2], [167, 1.2], [177, 1.42], [177, 1.42], [195, 1.61], [195, 1.61], [226, 2.17], [226, 2.17], [265, 2.11], [265, 2.11], [349, 2.17], [349, 2.17], [630, 1.24], [630, 1.24], [666, 1.14], [666, 1.14], [683, 1.19], [683, 1.19]]}]}, "measured": ["The measured bulk modulus is 251 GPa, by compression in a diamond-anvil cell (Manoun et al., Physical Review B, 2006).", "Measured: bulk modulus 251 GPa (MAX phase).", "Measured: density 11.82 g/cm³.", "Measured: heat capacity 93.6 J/(mol K) (polycrystal, 298 K, experiment).", "Measured: heat capacity 93.6 J/(mol K), or 23.4 J/(K·mol of atoms) (polycrystal, 298 K, experiment).", "Measured: linear thermal expansion coefficient 7.2 10⁻⁶/K (dilatometry).", "Measured: linear thermal expansion coefficient 9.2 10⁻⁶/K (powder, in the basal plane, 298 to 1073 K, high-temperature X-ray diffraction).", "Measured: linear thermal expansion coefficient 6.4 10⁻⁶/K (along c, high-temperature diffraction).", "Measured: linear thermal expansion coefficient 8 10⁻⁶/K (211 MAX phase, polycrystal, dilatometry).", "Measured: linear thermal expansion coefficient 6.4 10⁻⁶/K (powder, along c, 298 to 1073 K, high-temperature X-ray diffraction)."], "structure": {"cell": {"a": 3.075, "c": 13.932}, "sites": [["Ta", "4f", "1/3", "2/3", 0.5904], ["Al", "2c", "1/3", "2/3", 0.25], ["C", "2a", 0, 0, 0]], "relaxed_in": "r²SCAN", "starting_structure": "a calculated one from the Materials Project"}, "ground_state": {"method": "r²SCAN", "program": "dft", "energy_above_hull_meV_per_atom": 5, "magnetic_order": "none"}, "notes_on_the_results": {"notes": ["The wavevectors were chosen by the learned potentials PET-OMAD and PET-MAD, which give 6.8 and 5.3 × 10⁻⁶/K for the mean coefficient at 300 K, on structures that the potentials relaxed and DFT didn't. To judge by them, this set may miss the mean coefficient by 0.1 × 10⁻⁶/K, and an axis by 0.6.", "No mode at these wavevectors has a negative Grüneisen parameter.", "In DFT the crystal has no imaginary mode at the wavevectors that were calculated for these numbers, near the volume that zero-point motion gives it. The electrons are smeared by 0.25 eV, which can hide an instability that comes from states near the Fermi level. The crystal is stable throughout the zone in the learned potentials PET-OMAD, PET-MAD and PET-OMat, on structures that the potentials relaxed and DFT didn't.", "A separate calculation of its harmonic spectrum, by frozen waves, found no imaginary mode at its own wavevectors."]}, "run_times": {"this_property": ["The learned potential PET-OMAD, relaxation, and quasi-harmonic phonons in supercells (8-atom unit cell): 2.0 min on 4 vCPUs (AMD EPYC).", "The learned potential PET-MAD, relaxation, and quasi-harmonic phonons in supercells (8-atom unit cell): 2.1 min on 4 vCPUs (AMD EPYC).", "The learned potential PET-OMat, relaxation, and quasi-harmonic phonons in supercells (8-atom unit cell): 2.1 min on 4 vCPUs (AMD EPYC).", "r²SCAN single point, 8 runs (8 atoms, 1,024 k-points): 7 to 14 s each on 4 vCPUs (AMD EPYC), summing to 81 s.", "r²SCAN single point, 4 runs (8 atoms, 1,024 k-points): 14 to 16 s each on 4 vCPUs (AMD EPYC), summing to 62 s.", "r²SCAN single point, 52 runs: from 11 s (16 atoms, 120 k-points) to 71 s (32 atoms, 72 k-points) on 16 vCPUs, summing to 20 min.", "Together these used 5.8 vCPU-hours."]}}